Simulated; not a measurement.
{"formula": "K4Ge(P2S6)2", "space_group": "C2/c", "property": "spin–orbit splittings at the band edges", "method": {"name": "r²SCAN with spin–orbit coupling", "program": "dft", "known_error": "In our tests on 11 semiconductors with no atom heavier than tellurium, r²SCAN's split-off energies were typically 5% under the measured ones (in Carrier and Wei, arXiv:cond-mat/0403409), while its gaps are usually too narrow, and its spin splittings have had only one test against measurement (Sakano et al., arXiv:1205.3005)."}, "notes": ["The bands, and so the gap, were made self-consistent with spin–orbit coupling, with no atom moved.", "The crystal has an inversion, which with time reversal keeps every level twofold, so no band's spins are split.", "Coordinates of k are in the reciprocal axes of the conventional cell.", "The remaining notes are on the crystal's structure and ground state.", "The gap in r²SCAN+rVV10 is typically 20 to 30% too narrow, by our tests."], "values": {"r²SCAN_gap_without_the_coupling_eV": 2.45, "r²SCAN_gap_with_the_coupling_eV": 2.45, "valence_top_at": "near k = (0.42, 0, −0.58)", "conduction_bottom_at": "near k = (0, 0.21, 0)", "valence_spin_splitting_meV": 0, "valence_spin_splitting_coefficient_α_eV_Å": 0, "conduction_spin_splitting_meV": 0, "conduction_spin_splitting_coefficient_α_eV_Å": 0}, "measured": ["Measured on K4GeP4S12 (monoclinic): band gap 3.0 eV (single crystal)."], "structure": {"cell": {"a": 11.992, "b": 7.764, "c": 23.176, "beta": 99.81}, "sites": [["K", "8f", 0.0972, 0.0883, 0.1857], ["K", "8f", 0.1845, 0.4766, 0.545], ["Ge", "4e", 0, 0.541, 0.25], ["P", "8f", 0.0963, 0.2844, 0.8748], ["P", "8f", 0.1494, 0.437, 0.3839], ["S", "8f", 0.0409, 0.2999, 0.4199], ["S", "8f", 0.0678, 0.323, 0.6789], ["S", "8f", 0.0789, 0.2067, 0.9532], ["S", "8f", 0.1444, 0.3748, 0.2918], ["S", "8f", 0.1915, 0.1484, 0.8289], ["S", "8f", 0.1906, 0.0686, 0.5777]], "relaxed_in": "r²SCAN+rVV10", "starting_structure": "a measured one from the Crystallography Open Database"}, "ground_state": {"method": "r²SCAN+rVV10", "program": "dft", "energy_above_hull_meV_per_atom": 0, "magnetic_order": "none"}, "notes_on_the_results": {"notes": ["Without the coupling, neither edge is a threefold level that lies clear of the other bands, so no split-off energy is given."]}, "run_times": {"this_property": ["r²SCAN single point, 2 runs (42 atoms): 11 s (12 k-points) and 46 s (48 k-points) on 16 vCPUs.", "r²SCAN single point with band energies, 3 runs (42 atoms, 12 k-points): from 13 s (bands at 15 k-points) to 69 s (bands at 39 k-points) on 16 vCPUs, summing to 2.0 min.", "r²SCAN+SOC single point with band energies (42 atoms, 12 k-points, with a search for the band edges over many further k-points): 42 s on 16 vCPUs (AMD EPYC).", "Together these used 59 vCPU-minutes."]}}